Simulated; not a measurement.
{"fragment": "ZnF2", "formula": "ZnF2", "face": "Rh(111)", "about": "Part of a network of reactions for the thermal atomic layer deposition of Rh on itself. The slab was cut from the crystal at rev-vdW-DF2's lattice (a = 3.811 Å), and is 6.6 Å thick, with its lowest 50% of atoms held. In rev-vdW-DF2's tests of this slab with Cl, CO and an adatom, a finer k-mesh than the energies' moved an energy of adsorption by up to 0.01 eV (0.6%), a wider cell (where the site was the same) by 0.04 eV (2.1%), and more held layers by 0.06 eV (3.0%), where the percentages are of those energies' mean size. The clean slab has no moment in rev-vdW-DF2, but r²SCAN+rVV10 has a magnetic state that is 3 meV an atom lower, which isn't used.", "method": "Plane-wave PAW DFT. rev-vdW-DF2 made the structures and vibrations, from starts that learned potentials proposed, and r²SCAN+rVV10, optB88-vdW and RPBE are single points on those structures. optB88-vdW is close kin to rev-vdW-DF2, so their agreement shows little, and RPBE has no dispersion, so it binds large fragments too weakly. A star marks what is adsorbed. Each fragment is alone in its cell on a clean face, where a film that grows is crowded and rough. Energies are electronic, with no zero-point energy unless they say so. The slab is Rh64, with its lowest 32 atoms held, in a cell of 1.01 nm² by 22.5 Å, with a dipole correction. Its k-mesh is 2×2 shifted for structures and 3×3 shifted for energies, which are extrapolated from a Gaussian smearing of 0.2 eV. Each energy had a search for lower electronic states. rev-vdW-DF2's also tested for a magnet, and the other methods have spin only where it found one. Free molecules and solids were relaxed in rev-vdW-DF2 too, in cells and meshes of their own, and each method has one cutoff for them and the slab. Atoms count as bonded within 1.22 times the sum of their covalent radii plus 0.1 Å, and hollows of different stacking aren't told apart. Wavenumbers are with the slab held still, so by the reduced mass the stretch of a bond to one of its atoms is too low, by up to about half where that atom is much the lighter.", "search": "The learned potential PET-MAD relaxed 112 starts, which were made by docking it at random sites. It then tried 64 changes to the lowest. Another learned potential relaxed 144 more starts. DFT relaxed 5 of the proposed structures.", "known_errors": ["Against 9 binding energies of H, O and small molecules on Ru, Rh and Ir, derived from measurements, the mean absolute error was 0.33 eV (29% of the mean size) in rev-vdW-DF2, 0.49 (43%) in r²SCAN+rVV10, 0.33 (29%) in optB88-vdW and 0.29 (25%) in RPBE. In rev-vdW-DF2, all of them were too strong. RPBE's error is mostly that of NH₃ and two alkanes, which it binds too weakly or not at all. In rev-vdW-DF2, 7 differences between them of over 0.2 eV (0.61 on average) were 25% off, and 100% had the right sign. So rev-vdW-DF2 missed our pass mark (0.2 eV and 25%, with differences under 50% off and 85% right in sign). Trends between faces are barely tested. No measured case had a halogen, a precursor or a large ligand, or was on Mo or a compound.", "In all 26 whole reactions that were checked against tabulated enthalpies (of metal halides, carbonyls and RuO₄), all four methods put the way from the gaseous precursor to the film too far uphill, by a mean 1.6 to 1.9 eV a molecule (47% to 57% of the mean size). Their spread doesn't show this error, and how it's shared among the steps is unknown.", "A random 75 early fragments were searched again, about three times as hard and from another seed. In rev-vdW-DF2 that found a state over 0.1 eV lower (3% of a mean formation energy) in 6 of them, by at most 0.8 eV. The larger ones among them had had about 50 to 65 starts on PET-MAD, where later ones have 112."], "adsorption_energy_eV": {"reaction": "ZnF2(g) → ZnF2*", "rev-vdW-DF2": -1.3, "r²SCAN+rVV10": -1.68, "optB88-vdW": -1.36, "RPBE": -0.68, "range": "1.00 eV, 80% of their mean size (0.38 eV without RPBE)", "signs": "agree"}, "formation_energy_eV": {"reaction": "Zn(solid) + 2 HF(g) → ZnF2* + H2(g)", "rev-vdW-DF2": -0.88, "r²SCAN+rVV10": -1.1, "optB88-vdW": -1.05, "RPBE": -0.52, "range": "0.58 eV, 65% of their mean size (0.22 eV without RPBE)", "signs": "agree"}, "desorption": {"about": "Whole, by detailed balance with an ideal gas, assuming that every collision sticks with no barrier, on 15 sites a nm². It may react sooner. The adsorbate's atoms vibrate harmonically on a rigid slab, with imaginary modes and those under 50 cm⁻¹ raised to that, which understates the entropy of what is loosely bound.", "°C": [200, 300, 400], "rev-vdW-DF2_zero_point_change_on_adsorbing_eV": -0.0, "free_energy_of_adsorption_at_10_Pa_eV": {"rev-vdW-DF2": [-0.24, -0.03, 0.17], "r²SCAN+rVV10": [-0.62, -0.41, -0.21], "optB88-vdW": [-0.31, -0.1, 0.11], "RPBE": [0.38, 0.59, 0.8]}, "log10_rate_constant_per_s": {"rev-vdW-DF2": [1.3, 3.6, 5.1], "r²SCAN+rVV10": [-2.8, 0.2, 2.3], "optB88-vdW": [0.6, 3.0, 4.7], "RPBE": [7.9, 9.1, 9.8], "range": [10.7, 8.9, 7.5], "range_without_RPBE": [4.1, 3.4, 2.8]}}, "in_rev-vdW-DF2": {"bonded": "Zn to 3 Rh; F to 1 Rh", "bonds_to_the_slab_Å": {"Zn1–Rh(s)": [2.6, 2.6, 3.05], "F2–Rh(s)": [2.08]}, "own_bonds_Å": {"Zn1–F2": 2.03, "Zn1–F3": 1.78}, "bader_charge_e": -0.34, "bader_charges_e": {"Zn1": 0.99, "F2": -0.65, "F3": -0.68}, "work_function_eV": {"clean": 5.43, "with_it": 6.63}, "d_band_centre_of_the_bonded_atoms_when_clean_eV": -1.77, "largest_move_of_a_slab_atom_Å": 0.07, "wavenumbers_cm-1": "32 43 57 68 89 133 271 361 605", "poses_and_their_eV_above_it_on_the_structures_mesh": [["Zn to 3 Rh; F to 1 Rh", 0.0], ["Zn to 2 Rh; F to 1 Rh", 0.0], ["Zn to 3 Rh; F to 1 Rh (×2)", 0.04], ["Zn to 3 Rh; F to 1 Rh (×2)", 0.06]], "structure_Å": "Zn1 0.00 0.00 2.19; F2 -0.02 2.03 2.14; F3 -0.01 -0.85 3.75; Rh(s) -1.38 -0.16 -0.01; Rh(s) 1.38 -0.17 -0.01; Rh(s) 0.00 2.19 0.07"}, "doubts": ["Some of these results are doubtful; see the notes after them."], "notes_on_the_results": {"doubts": ["In DFT 1 of its 5 starts didn't stay whole, and the lowest of those became ZnF* + F*, so this minimum may be a high and short-lived one, whose energy is no guide to how strongly the face binds it."]}, "run_times": ["a search for a fragment's poses with the learned potential PET-MAD (67 atoms): 314 s on 16 vCPUs (AMD EPYC).", "relaxations with a learned potential, and not DFT (67 atoms): 16 s on one shared H100.", "rev-vdW-DF2 relaxation of a slab, 6 runs (64 to 67 atoms): 27 to 445 s each on 16 vCPUs (AMD EPYC, Intel Xeon).", "rev-vdW-DF2 single point on a slab, with a search for lower electronic states, 4 runs (64 to 67 atoms): 21 to 583 s each on 16 vCPUs (AMD EPYC, Intel Xeon).", "r²SCAN+rVV10 single point on a slab, with a search for lower electronic states, 2 runs (64 to 67 atoms): 103 to 258 s each on 16 vCPUs (AMD EPYC, Intel Xeon).", "optB88-vdW single point on a slab, with a search for lower electronic states, 2 runs (64 to 67 atoms): 40 to 43 s each on 16 vCPUs (AMD EPYC).", "RPBE single point on a slab, with a search for lower electronic states, 2 runs (64 to 67 atoms): 26 to 78 s each on 16 vCPUs (AMD EPYC, Intel Xeon).", "rev-vdW-DF2 force constants of an adsorbate by finite differences in the DFT code (67 atoms): 524 s on 16 vCPUs (Intel Xeon)."]}